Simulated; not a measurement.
{"formula": "MgAlBO4", "space_group": "Pnma", "property": "band gap under pressure", "method": {"name": "r²SCAN, from cells of slightly less and more volume with the shape and atoms relaxed, at 0 K", "program": "dft", "known_error": "In our tests of r²SCAN on nine mostly stiff crystals without moments, the gap's dE/d ln V was on average 1.0 eV from the measured one and its dE/dP 7 meV per GPa, though a soft crystal's error per GPa can be many times that."}, "notes": ["The remaining notes are on the crystal's structure and ground state.", "The gap in r²SCAN is typically 20 to 30% too narrow, by our tests."], "values": {"gap_slope_with_pressure_meV_per_GPa": 64.9, "gap_slope_with_log_volume_eV": -11.4, "least_direct_gap_slope_with_log_volume_eV": -9.4, "hydrostatic_bulk_modulus_GPa": 176}, "structure": {"cell": {"a": 9.867, "b": 5.673, "c": 4.325}, "sites": [["Mg", "4c", 0.2243, 0.25, 0.4858], ["Al", "4a", 0, 0, 0], ["B", "4c", 0.4128, 0.25, 0.9086], ["O", "4c", 0.056, 0.25, 0.756], ["O", "4c", 0.4193, 0.25, 0.2404], ["O", "8d", 0.1489, 0.5387, 0.2649]], "relaxed_in": "r²SCAN", "starting_structure": "a measured one from the Crystallography Open Database"}, "ground_state": {"method": "r²SCAN", "program": "dft", "energy_above_hull_meV_per_atom": 0, "band_gap_eV": 7.16, "magnetic_order": "none"}, "notes_on_the_results": {"notes": ["With 2% less and more volume (steps of 0.02 in ln V), and the shape and atoms relaxed, the pressure changes by +3.68 and −3.37 GPa, which is a bulk modulus of 176 GPa. Each 1% of volume changes a by 0.47%, b by 0.30% and c by 0.24%.", "The r²SCAN gap changes by +230 meV when squeezed and by −227 meV when stretched, so dE/d ln V is −11.43 eV and dE/dP is 64.9 meV per GPa.", "The least direct gap changes by +189 meV when squeezed and by −187 meV when stretched, so its dE/d ln V is −9.40 eV and its dE/dP is 53.3 meV per GPa."]}, "run_times": {"this_property": ["r²SCAN relaxation in a fixed cell, 6 runs (28 atoms, 168 k-points): from 9 s (2 steps) to 22 s (5 steps) on 16 vCPUs (AMD EPYC), summing to 95 s.", "r²SCAN single point with band energies, 3 runs (28 atoms, 40 k-points, bands at 81 k-points): 8 to 9 s each on 16 vCPUs (AMD EPYC), summing to 25 s.", "Together these used 32 vCPU-minutes."]}}